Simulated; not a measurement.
{"formula": "Li5BiO5", "space_group": "C2/m", "property": "Bader charges", "method": {"name": "r²SCAN, with Bader's analysis of the density", "program": "our DFT code", "known_error": "In our tests on over 100 crystals, our DFT code's and VASP's mean charges of an element differed by 0.01 e in the median, and by about 0.3 e at most, in perchlorates, where our DFT code's match a calculation with all the electrons."}, "notes": ["Sites are numbered by element in the order of the structure's list, and are given only where an element's atoms differ by 0.05 e or more.", "A Bader charge is not an oxidation state: in a salt it's usually smaller, and in an alloy it also counts how the atoms share the space.", "Our own script averages the atoms' charges, and gives any maximum of the density on a bond between two like atoms of a non-metal or metalloid to those atoms.", "The values leave out spin–orbit coupling.", "The remaining notes are on the crystal's structure and ground state.", "The gap in r²SCAN is typically 20 to 30% too narrow, by our tests."], "structure": {"cell": {"a": 9.83, "b": 4.196, "c": 5.944, "beta": 109.45}, "sites": [["Li", "2a", 0, 0, 0], ["Li", "4i", 0.2878, 0, 0.1564], ["Li", "4i", 0.3111, 0, 0.64], ["Bi", "2c", 0, 0, 0.5], ["O", "2d", 0, 0.5, 0.5], ["O", "4i", 0.1492, 0, 0.3212], ["O", "4i", 0.1642, 0, 0.8259]], "relaxed_in": "r²SCAN", "starting_structure": "a calculated one from the Materials Project"}, "values": {"mean_charges_e": {"Li": 0.9, "Bi": 2.62, "O": -1.42}, "charges_of_unlike_sites_e": {"O1": -1.38, "O2": -1.45, "O3": -1.42}, "mean_basin_volumes_Å3": {"Li": 3.3, "Bi": 11.9, "O": 17.3}}, "ground_state": {"method": "r²SCAN", "program": "our DFT code", "energy_above_hull_meV_per_atom": 0, "magnetic_order": "none"}, "notes_on_the_results": {"notes": ["The remaining notes are on the crystal's structure and ground state.", "The crystal's relaxation began in space group Cm with 11 atoms in the primitive cell, and ended within 0.03 Å of the higher symmetry of space group C2/m."]}, "run_times": {"this_property": ["Our DFT code, r²SCAN single point with Bader charges (11 atoms, 360 k-points): 15 s on 4 vCPUs (AMD EPYC)."]}}